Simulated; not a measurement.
{"series": "On α-cristobalite SiO₂(101) with 4.9 F per nm², a compound of Al hands one Cl to one Si atom, and leaves with one of the surface's halogen atoms", "what_changes": "the ligands that stay", "about": "These values are gathered from the members' own records, and the series may have further members that aren't given here. A pair of members is compared in the methods that have both. The methods disagree on it if two put it in opposite orders, each by more than any stated margin, and it's otherwise too close to tell if one is within that margin. Signs are counted likewise. A percentage is null where the mean size is within the margin. Agreement between methods doesn't show that they're right.", "quantities": [{"quantity": "the barrier from the lowest earlier minimum on the surface to the saddle, in eV", "methods_and_checks": [{"for": ["AlCl(CH₃)₂"], "about": "A model of a step in thermal atomic layer etching. Materials and reagents are varied systematically, so this pair needn't be a known or workable etch. A star marks what is bound to the surface. Each gas is the one written molecule, though some would condense or form dimers, as those of Al and Ga do strongly. Plane-wave PAW DFT on slabs in the DFT code, with no zero-point terms. A learned potential proposed the structures, r²SCAN+rVV10 converged them, and any other method is a single point on those. This sort missed our check against the temperatures at which chlorosilanes begin to exchange Cl for F on fluoride powders, which tests only an order. Over 14 cases, the path's highest point over the free reagent in r²SCAN+rVV10 put 16 of 22 like pairs (73%) in the measured order, where the mark was 75% and chance gives 50%. No other reagent or sort of surface was tested. Si(CH₃)₄, which doesn't react, lay above SiCl₄ on 5 of the 5 fluorides that have both values, where the mark was 5 of 6. No single step's measured barrier was found. RPBE has no dispersion term, so can put a state that dispersion binds, as it does a large adsorbed molecule, far too high. The methods' agreement is therefore also counted without it. A search with twice the effort and another seed led DFT to a highest saddle or a product over 0.1 eV lower in 8 of 28 repeated cases (by up to 1.19 eV), and to another sort of outcome in 3. On bare oxides alone, it found a lower one in 4 of 7. "}, {"for": ["AlCl₂(CH₃)", "AlCl₃"], "about": "A model of a step in thermal atomic layer etching. Materials and reagents are varied systematically, so this pair needn't be a known or workable etch. A star marks what is bound to the surface. Each gas is the one written molecule, though some would condense or form dimers, as those of Al and Ga do strongly. Plane-wave PAW DFT on slabs in the DFT code, with no zero-point terms. A learned potential proposed the structures, r²SCAN+rVV10 converged them, and any other method is a single point on those. This sort missed our check against the temperatures at which chlorosilanes begin to exchange Cl for F on fluoride powders, which tests only an order. Over 14 cases, the path's highest point over the free reagent in r²SCAN+rVV10 put 16 of 22 like pairs (73%) in the measured order, where the mark was 75% and chance gives 50%. No other reagent or sort of surface was tested. Si(CH₃)₄, which doesn't react, lay above SiCl₄ on 5 of the 5 fluorides that have both values, where the mark was 5 of 6. No single step's measured barrier was found. RPBE has no dispersion term, so can put a state that dispersion binds, as it does a large adsorbed molecule, far too high. The methods' agreement is therefore also counted without it. A value “on a cluster” is a hybrid's on the slab, corrected to the named method on a cluster that is cut from it, and so isn't independent of that hybrid's. A search with twice the effort and another seed led DFT to a highest saddle or a product over 0.1 eV lower in 8 of 28 repeated cases (by up to 1.19 eV), and to another sort of outcome in 3. On bare oxides alone, it found a lower one in 4 of 7. "}], "members": [{"member": "AlCl(CH₃)₂", "note": "F* + AlCl(CH₃)₂ → Cl* + AlF(CH₃)₂. Al goes to a terminal F of the same Si atom. The Al–F bond is already made at the path's start, and its forming may have a barrier. In r²SCAN+rVV10 this path's own products lie 0.2 eV above the saddle. Only a part of the step has a saddle."}, {"member": "AlCl₂(CH₃)", "note": "F* + AlCl₂(CH₃) → Cl* + AlFCl(CH₃). Al goes to a terminal F of the same Si atom. The Al–F bond is already made at the path's start, and its forming may have a barrier. In r²SCAN+rVV10 this path's own products lie 0.1 eV above the saddle.", "r²SCAN+rVV10": 0.86, "CCSD(T) on a cluster": 0.98, "HSE06-D3(BJ)": 0.89, "rev-vdW-DF2": 0.82, "RPBE": 1.0, "ωB97M-V": 0.89}, {"member": "AlCl₃", "note": "F* + AlCl₃ → Cl* + AlFCl₂. Al goes to a terminal F of the same Si atom. The Al–F bond is already made at the path's start, and its forming may have a barrier. In r²SCAN+rVV10 this path's own products lie 0.1 eV above the saddle.", "r²SCAN+rVV10": 0.89, "CCSD(T) on a cluster": 1.0, "HSE06-D3(BJ)": 0.89, "rev-vdW-DF2": 0.82, "RPBE": 0.92, "ωB97M-V": 0.91}], "agreement": {"margin": 0.03, "all methods but CCSD(T) on a cluster and RPBE": {"on_each_member's_sign": {"agree": 2, "disagree": 0}, "on_each_pair's_order": {"agree": 0, "disagree": 0, "too_close_to_tell": 1}}, "all methods": {"on_each_member's_sign": {"agree": 2, "disagree": 0}, "on_each_pair's_order": {"agree": 0, "disagree": 0, "too_close_to_tell": 1}}, "HSE06-D3(BJ) against r²SCAN+rVV10": {"on_each_member's_sign": {"agree": 2, "disagree": 0}, "on_each_pair's_order": {"agree": 0, "disagree": 0, "too_close_to_tell": 1}, "mean_difference": 0.015, "mean_absolute_difference_as_percent_of_the_mean_size": 1.7, "mean_absolute_difference_in_changes_between_members_as_percent_of_their_mean_size": 100.0}, "rev-vdW-DF2 against r²SCAN+rVV10": {"on_each_member's_sign": {"agree": 2, "disagree": 0}, "on_each_pair's_order": {"agree": 0, "disagree": 0, "too_close_to_tell": 1}, "mean_difference": -0.055, "mean_absolute_difference_as_percent_of_the_mean_size": 6.3, "mean_absolute_difference_in_changes_between_members_as_percent_of_their_mean_size": 100.0}, "ωB97M-V against r²SCAN+rVV10": {"on_each_member's_sign": {"agree": 2, "disagree": 0}, "on_each_pair's_order": {"agree": 0, "disagree": 0, "too_close_to_tell": 1}, "mean_difference": 0.025, "mean_absolute_difference_as_percent_of_the_mean_size": 2.9, "mean_absolute_difference_in_changes_between_members_as_percent_of_their_mean_size": 33.3}, "CCSD(T) on a cluster against r²SCAN+rVV10": {"on_each_member's_sign": {"agree": 2, "disagree": 0}, "on_each_pair's_order": {"agree": 0, "disagree": 0, "too_close_to_tell": 1}, "mean_difference": 0.115, "mean_absolute_difference_as_percent_of_the_mean_size": 13.1, "mean_absolute_difference_in_changes_between_members_as_percent_of_their_mean_size": 33.3}, "RPBE against r²SCAN+rVV10": {"on_each_member's_sign": {"agree": 2, "disagree": 0}, "on_each_pair's_order": {"agree": 0, "disagree": 0, "too_close_to_tell": 1}, "mean_difference": 0.085, "mean_absolute_difference_as_percent_of_the_mean_size": 9.7, "mean_absolute_difference_in_changes_between_members_as_percent_of_their_mean_size": 366.7}}}, {"quantity": "the largest rise on the whole way from the reactants to the products, any desorption included, in eV", "methods_and_checks": [{"for": ["AlCl(CH₃)₂"], "about": "A model of a step in thermal atomic layer etching. Materials and reagents are varied systematically, so this pair needn't be a known or workable etch. A star marks what is bound to the surface. Each gas is the one written molecule, though some would condense or form dimers, as those of Al and Ga do strongly. Plane-wave PAW DFT on slabs in the DFT code, with no zero-point terms. A learned potential proposed the structures, r²SCAN+rVV10 converged them, and any other method is a single point on those. This sort missed our check against the temperatures at which chlorosilanes begin to exchange Cl for F on fluoride powders, which tests only an order. Over 14 cases, the path's highest point over the free reagent in r²SCAN+rVV10 put 16 of 22 like pairs (73%) in the measured order, where the mark was 75% and chance gives 50%. No other reagent or sort of surface was tested. Si(CH₃)₄, which doesn't react, lay above SiCl₄ on 5 of the 5 fluorides that have both values, where the mark was 5 of 6. No single step's measured barrier was found. RPBE has no dispersion term, so can put a state that dispersion binds, as it does a large adsorbed molecule, far too high. The methods' agreement is therefore also counted without it. A search with twice the effort and another seed led DFT to a highest saddle or a product over 0.1 eV lower in 8 of 28 repeated cases (by up to 1.19 eV), and to another sort of outcome in 3. On bare oxides alone, it found a lower one in 4 of 7. "}, {"for": ["AlCl₂(CH₃)", "AlCl₃"], "about": "A model of a step in thermal atomic layer etching. Materials and reagents are varied systematically, so this pair needn't be a known or workable etch. A star marks what is bound to the surface. Each gas is the one written molecule, though some would condense or form dimers, as those of Al and Ga do strongly. Plane-wave PAW DFT on slabs in the DFT code, with no zero-point terms. A learned potential proposed the structures, r²SCAN+rVV10 converged them, and any other method is a single point on those. This sort missed our check against the temperatures at which chlorosilanes begin to exchange Cl for F on fluoride powders, which tests only an order. Over 14 cases, the path's highest point over the free reagent in r²SCAN+rVV10 put 16 of 22 like pairs (73%) in the measured order, where the mark was 75% and chance gives 50%. No other reagent or sort of surface was tested. Si(CH₃)₄, which doesn't react, lay above SiCl₄ on 5 of the 5 fluorides that have both values, where the mark was 5 of 6. No single step's measured barrier was found. RPBE has no dispersion term, so can put a state that dispersion binds, as it does a large adsorbed molecule, far too high. The methods' agreement is therefore also counted without it. A value “on a cluster” is a hybrid's on the slab, corrected to the named method on a cluster that is cut from it, and so isn't independent of that hybrid's. A search with twice the effort and another seed led DFT to a highest saddle or a product over 0.1 eV lower in 8 of 28 repeated cases (by up to 1.19 eV), and to another sort of outcome in 3. On bare oxides alone, it found a lower one in 4 of 7. "}], "members": [{"member": "AlCl(CH₃)₂", "note": "F* + AlCl(CH₃)₂ → Cl* + AlF(CH₃)₂. Al goes to a terminal F of the same Si atom. The Al–F bond is already made at the path's start, and its forming may have a barrier. In r²SCAN+rVV10 this path's own products lie 0.2 eV above the saddle. Only a part of the step has a saddle, so this path may rise further. Its own record lists a doubt.", "r²SCAN+rVV10": 0.91, "HSE06-D3(BJ)": 0.87, "rev-vdW-DF2": 0.7, "RPBE": 1.04, "ωB97M-V": 0.89}, {"member": "AlCl₂(CH₃)", "note": "F* + AlCl₂(CH₃) → Cl* + AlFCl(CH₃). Al goes to a terminal F of the same Si atom. The Al–F bond is already made at the path's start, and its forming may have a barrier. In r²SCAN+rVV10 this path's own products lie 0.1 eV above the saddle.", "r²SCAN+rVV10": 0.98, "CCSD(T) on a cluster": 0.98, "HSE06-D3(BJ)": 0.94, "rev-vdW-DF2": 0.82, "RPBE": 1.09, "ωB97M-V": 0.94}, {"member": "AlCl₃", "note": "F* + AlCl₃ → Cl* + AlFCl₂. Al goes to a terminal F of the same Si atom. The Al–F bond is already made at the path's start, and its forming may have a barrier. In r²SCAN+rVV10 this path's own products lie 0.1 eV above the saddle.", "r²SCAN+rVV10": 1.02, "CCSD(T) on a cluster": 1.0, "HSE06-D3(BJ)": 1.0, "rev-vdW-DF2": 0.82, "RPBE": 0.93, "ωB97M-V": 0.99}], "agreement": {"margin": 0.03, "all methods but RPBE and CCSD(T) on a cluster": {"on_each_member's_sign": {"agree": 3, "disagree": 0}, "on_each_pair's_order": {"agree": 2, "disagree": 0, "too_close_to_tell": 1}}, "all methods": {"on_each_member's_sign": {"agree": 3, "disagree": 0}, "on_each_pair's_order": {"agree": 1, "disagree": 2}}, "HSE06-D3(BJ) against r²SCAN+rVV10": {"on_each_member's_sign": {"agree": 3, "disagree": 0}, "on_each_pair's_order": {"agree": 3, "disagree": 0}, "mean_difference": -0.0333, "mean_absolute_difference_as_percent_of_the_mean_size": 3.4, "mean_absolute_difference_in_changes_between_members_as_percent_of_their_mean_size": 18.2}, "rev-vdW-DF2 against r²SCAN+rVV10": {"on_each_member's_sign": {"agree": 3, "disagree": 0}, "on_each_pair's_order": {"agree": 2, "disagree": 0, "too_close_to_tell": 1}, "mean_difference": -0.19, "mean_absolute_difference_as_percent_of_the_mean_size": 19.6, "mean_absolute_difference_in_changes_between_members_as_percent_of_their_mean_size": 45.5}, "ωB97M-V against r²SCAN+rVV10": {"on_each_member's_sign": {"agree": 3, "disagree": 0}, "on_each_pair's_order": {"agree": 3, "disagree": 0}, "mean_difference": -0.03, "mean_absolute_difference_as_percent_of_the_mean_size": 3.1, "mean_absolute_difference_in_changes_between_members_as_percent_of_their_mean_size": 18.2}, "RPBE against r²SCAN+rVV10": {"on_each_member's_sign": {"agree": 3, "disagree": 0}, "on_each_pair's_order": {"agree": 1, "disagree": 2}, "mean_difference": 0.05, "mean_absolute_difference_as_percent_of_the_mean_size": 11.3, "mean_absolute_difference_in_changes_between_members_as_percent_of_their_mean_size": 200.0}, "CCSD(T) on a cluster against r²SCAN+rVV10": {"on_each_member's_sign": {"agree": 2, "disagree": 0}, "on_each_pair's_order": {"agree": 0, "disagree": 0, "too_close_to_tell": 1}, "mean_difference": -0.01, "mean_absolute_difference_as_percent_of_the_mean_size": 1.0, "mean_absolute_difference_in_changes_between_members_as_percent_of_their_mean_size": 50.0}}}, {"quantity": "the saddle's energy from the gas, in eV", "methods_and_checks": [{"for": ["AlCl(CH₃)₂"], "about": "A model of a step in thermal atomic layer etching. Materials and reagents are varied systematically, so this pair needn't be a known or workable etch. A star marks what is bound to the surface. Each gas is the one written molecule, though some would condense or form dimers, as those of Al and Ga do strongly. Plane-wave PAW DFT on slabs in the DFT code, with no zero-point terms. A learned potential proposed the structures, r²SCAN+rVV10 converged them, and any other method is a single point on those. This sort missed our check against the temperatures at which chlorosilanes begin to exchange Cl for F on fluoride powders, which tests only an order. Over 14 cases, the path's highest point over the free reagent in r²SCAN+rVV10 put 16 of 22 like pairs (73%) in the measured order, where the mark was 75% and chance gives 50%. No other reagent or sort of surface was tested. Si(CH₃)₄, which doesn't react, lay above SiCl₄ on 5 of the 5 fluorides that have both values, where the mark was 5 of 6. No single step's measured barrier was found. RPBE has no dispersion term, so can put a state that dispersion binds, as it does a large adsorbed molecule, far too high. The methods' agreement is therefore also counted without it. A search with twice the effort and another seed led DFT to a highest saddle or a product over 0.1 eV lower in 8 of 28 repeated cases (by up to 1.19 eV), and to another sort of outcome in 3. On bare oxides alone, it found a lower one in 4 of 7. "}, {"for": ["AlCl₂(CH₃)", "AlCl₃"], "about": "A model of a step in thermal atomic layer etching. Materials and reagents are varied systematically, so this pair needn't be a known or workable etch. A star marks what is bound to the surface. Each gas is the one written molecule, though some would condense or form dimers, as those of Al and Ga do strongly. Plane-wave PAW DFT on slabs in the DFT code, with no zero-point terms. A learned potential proposed the structures, r²SCAN+rVV10 converged them, and any other method is a single point on those. This sort missed our check against the temperatures at which chlorosilanes begin to exchange Cl for F on fluoride powders, which tests only an order. Over 14 cases, the path's highest point over the free reagent in r²SCAN+rVV10 put 16 of 22 like pairs (73%) in the measured order, where the mark was 75% and chance gives 50%. No other reagent or sort of surface was tested. Si(CH₃)₄, which doesn't react, lay above SiCl₄ on 5 of the 5 fluorides that have both values, where the mark was 5 of 6. No single step's measured barrier was found. RPBE has no dispersion term, so can put a state that dispersion binds, as it does a large adsorbed molecule, far too high. The methods' agreement is therefore also counted without it. A value “on a cluster” is a hybrid's on the slab, corrected to the named method on a cluster that is cut from it, and so isn't independent of that hybrid's. A search with twice the effort and another seed led DFT to a highest saddle or a product over 0.1 eV lower in 8 of 28 repeated cases (by up to 1.19 eV), and to another sort of outcome in 3. On bare oxides alone, it found a lower one in 4 of 7. "}], "members": [{"member": "AlCl(CH₃)₂", "note": "F* + AlCl(CH₃)₂ → Cl* + AlF(CH₃)₂. Al goes to a terminal F of the same Si atom. The Al–F bond is already made at the path's start, and its forming may have a barrier. In r²SCAN+rVV10 this path's own products lie 0.2 eV above the saddle. Only a part of the step has a saddle."}, {"member": "AlCl₂(CH₃)", "note": "F* + AlCl₂(CH₃) → Cl* + AlFCl(CH₃). Al goes to a terminal F of the same Si atom. The Al–F bond is already made at the path's start, and its forming may have a barrier. In r²SCAN+rVV10 this path's own products lie 0.1 eV above the saddle.", "r²SCAN+rVV10": 0.19, "CCSD(T) on a cluster": 0.34, "HSE06-D3(BJ)": 0.2, "rev-vdW-DF2": 0.3, "RPBE": 1.08, "ωB97M-V": 0.22}, {"member": "AlCl₃", "note": "F* + AlCl₃ → Cl* + AlFCl₂. Al goes to a terminal F of the same Si atom. The Al–F bond is already made at the path's start, and its forming may have a barrier. In r²SCAN+rVV10 this path's own products lie 0.1 eV above the saddle.", "r²SCAN+rVV10": 0.18, "CCSD(T) on a cluster": 0.33, "HSE06-D3(BJ)": 0.16, "rev-vdW-DF2": 0.27, "RPBE": 0.93, "ωB97M-V": 0.2}], "agreement": {"margin": 0.03, "all methods but CCSD(T) on a cluster and RPBE": {"on_each_member's_sign": {"agree": 2, "disagree": 0}, "on_each_pair's_order": {"agree": 0, "disagree": 0, "too_close_to_tell": 1}}, "all methods": {"on_each_member's_sign": {"agree": 2, "disagree": 0}, "on_each_pair's_order": {"agree": 0, "disagree": 0, "too_close_to_tell": 1}}, "HSE06-D3(BJ) against r²SCAN+rVV10": {"on_each_member's_sign": {"agree": 2, "disagree": 0}, "on_each_pair's_order": {"agree": 0, "disagree": 0, "too_close_to_tell": 1}, "mean_difference": -0.005, "mean_absolute_difference_as_percent_of_the_mean_size": 8.1, "mean_absolute_difference_in_changes_between_members_as_percent_of_their_mean_size": null}, "rev-vdW-DF2 against r²SCAN+rVV10": {"on_each_member's_sign": {"agree": 2, "disagree": 0}, "on_each_pair's_order": {"agree": 0, "disagree": 0, "too_close_to_tell": 1}, "mean_difference": 0.1, "mean_absolute_difference_as_percent_of_the_mean_size": 54.1, "mean_absolute_difference_in_changes_between_members_as_percent_of_their_mean_size": null}, "ωB97M-V against r²SCAN+rVV10": {"on_each_member's_sign": {"agree": 2, "disagree": 0}, "on_each_pair's_order": {"agree": 0, "disagree": 0, "too_close_to_tell": 1}, "mean_difference": 0.025, "mean_absolute_difference_as_percent_of_the_mean_size": 13.5, "mean_absolute_difference_in_changes_between_members_as_percent_of_their_mean_size": null}, "CCSD(T) on a cluster against r²SCAN+rVV10": {"on_each_member's_sign": {"agree": 2, "disagree": 0}, "on_each_pair's_order": {"agree": 0, "disagree": 0, "too_close_to_tell": 1}, "mean_difference": 0.15, "mean_absolute_difference_as_percent_of_the_mean_size": 81.1, "mean_absolute_difference_in_changes_between_members_as_percent_of_their_mean_size": null}, "RPBE against r²SCAN+rVV10": {"on_each_member's_sign": {"agree": 2, "disagree": 0}, "on_each_pair's_order": {"agree": 0, "disagree": 0, "too_close_to_tell": 1}, "mean_difference": 0.82, "mean_absolute_difference_as_percent_of_the_mean_size": 443.2, "mean_absolute_difference_in_changes_between_members_as_percent_of_their_mean_size": null}}}, {"quantity": "the adsorption energy, in eV", "methods_and_checks": [{"for": ["AlCl(CH₃)₂"], "about": "A model of a step in thermal atomic layer etching. Materials and reagents are varied systematically, so this pair needn't be a known or workable etch. A star marks what is bound to the surface. Each gas is the one written molecule, though some would condense or form dimers, as those of Al and Ga do strongly. Plane-wave PAW DFT on slabs in the DFT code, with no zero-point terms. A learned potential proposed the structures, r²SCAN+rVV10 converged them, and any other method is a single point on those. This sort missed our check against the temperatures at which chlorosilanes begin to exchange Cl for F on fluoride powders, which tests only an order. Over 14 cases, the path's highest point over the free reagent in r²SCAN+rVV10 put 16 of 22 like pairs (73%) in the measured order, where the mark was 75% and chance gives 50%. No other reagent or sort of surface was tested. Si(CH₃)₄, which doesn't react, lay above SiCl₄ on 5 of the 5 fluorides that have both values, where the mark was 5 of 6. No single step's measured barrier was found. RPBE has no dispersion term, so can put a state that dispersion binds, as it does a large adsorbed molecule, far too high. The methods' agreement is therefore also counted without it. A search with twice the effort and another seed led DFT to a highest saddle or a product over 0.1 eV lower in 8 of 28 repeated cases (by up to 1.19 eV), and to another sort of outcome in 3. On bare oxides alone, it found a lower one in 4 of 7. "}, {"for": ["AlCl₂(CH₃)", "AlCl₃"], "about": "A model of a step in thermal atomic layer etching. Materials and reagents are varied systematically, so this pair needn't be a known or workable etch. A star marks what is bound to the surface. Each gas is the one written molecule, though some would condense or form dimers, as those of Al and Ga do strongly. Plane-wave PAW DFT on slabs in the DFT code, with no zero-point terms. A learned potential proposed the structures, r²SCAN+rVV10 converged them, and any other method is a single point on those. This sort missed our check against the temperatures at which chlorosilanes begin to exchange Cl for F on fluoride powders, which tests only an order. Over 14 cases, the path's highest point over the free reagent in r²SCAN+rVV10 put 16 of 22 like pairs (73%) in the measured order, where the mark was 75% and chance gives 50%. No other reagent or sort of surface was tested. Si(CH₃)₄, which doesn't react, lay above SiCl₄ on 5 of the 5 fluorides that have both values, where the mark was 5 of 6. No single step's measured barrier was found. RPBE has no dispersion term, so can put a state that dispersion binds, as it does a large adsorbed molecule, far too high. The methods' agreement is therefore also counted without it. A value “on a cluster” is a hybrid's on the slab, corrected to the named method on a cluster that is cut from it, and so isn't independent of that hybrid's. A search with twice the effort and another seed led DFT to a highest saddle or a product over 0.1 eV lower in 8 of 28 repeated cases (by up to 1.19 eV), and to another sort of outcome in 3. On bare oxides alone, it found a lower one in 4 of 7. "}], "members": [{"member": "AlCl(CH₃)₂", "note": "F* + AlCl(CH₃)₂ → Cl* + AlF(CH₃)₂. The gas is bound as an adduct, by its Al to the surface's F. Its own record lists a doubt.", "r²SCAN+rVV10": -0.59, "HSE06-D3(BJ)": -0.6, "rev-vdW-DF2": -0.46, "RPBE": 0.13, "ωB97M-V": -0.6}, {"member": "AlCl₂(CH₃)", "note": "F* + AlCl₂(CH₃) → Cl* + AlFCl(CH₃). The gas is bound as an adduct, by its Al to the surface's F.", "r²SCAN+rVV10": -0.68, "CCSD(T) on a cluster": -0.64, "HSE06-D3(BJ)": -0.69, "rev-vdW-DF2": -0.52, "RPBE": 0.08, "ωB97M-V": -0.68}, {"member": "AlCl₃", "note": "F* + AlCl₃ → Cl* + AlFCl₂. The gas is bound as an adduct, by its Al to the surface's F.", "r²SCAN+rVV10": -0.71, "CCSD(T) on a cluster": -0.67, "HSE06-D3(BJ)": -0.74, "rev-vdW-DF2": -0.55, "RPBE": 0.01, "ωB97M-V": -0.71}], "agreement": {"margin": 0.03, "all methods but RPBE and CCSD(T) on a cluster": {"on_each_member's_sign": {"agree": 3, "disagree": 0}, "on_each_pair's_order": {"agree": 2, "disagree": 0, "too_close_to_tell": 1}}, "all methods": {"on_each_member's_sign": {"agree": 0, "disagree": 2, "too_close_to_tell": 1}, "on_each_pair's_order": {"agree": 2, "disagree": 0, "too_close_to_tell": 1}}, "HSE06-D3(BJ) against r²SCAN+rVV10": {"on_each_member's_sign": {"agree": 3, "disagree": 0}, "on_each_pair's_order": {"agree": 2, "disagree": 0, "too_close_to_tell": 1}, "mean_difference": -0.0167, "mean_absolute_difference_as_percent_of_the_mean_size": 2.5, "mean_absolute_difference_in_changes_between_members_as_percent_of_their_mean_size": 16.7}, "rev-vdW-DF2 against r²SCAN+rVV10": {"on_each_member's_sign": {"agree": 3, "disagree": 0}, "on_each_pair's_order": {"agree": 2, "disagree": 0, "too_close_to_tell": 1}, "mean_difference": 0.15, "mean_absolute_difference_as_percent_of_the_mean_size": 22.7, "mean_absolute_difference_in_changes_between_members_as_percent_of_their_mean_size": 25.0}, "ωB97M-V against r²SCAN+rVV10": {"on_each_member's_sign": {"agree": 3, "disagree": 0}, "on_each_pair's_order": {"agree": 2, "disagree": 0, "too_close_to_tell": 1}, "mean_difference": -0.00333, "mean_absolute_difference_as_percent_of_the_mean_size": 0.5, "mean_absolute_difference_in_changes_between_members_as_percent_of_their_mean_size": 8.3}, "RPBE against r²SCAN+rVV10": {"on_each_member's_sign": {"agree": 0, "disagree": 2, "too_close_to_tell": 1}, "on_each_pair's_order": {"agree": 2, "disagree": 0, "too_close_to_tell": 1}, "mean_difference": 0.733, "mean_absolute_difference_as_percent_of_the_mean_size": 111.1, "mean_absolute_difference_in_changes_between_members_as_percent_of_their_mean_size": 33.3}, "CCSD(T) on a cluster against r²SCAN+rVV10": {"on_each_member's_sign": {"agree": 2, "disagree": 0}, "on_each_pair's_order": {"agree": 0, "disagree": 0, "too_close_to_tell": 1}, "mean_difference": 0.04, "mean_absolute_difference_as_percent_of_the_mean_size": 5.8, "mean_absolute_difference_in_changes_between_members_as_percent_of_their_mean_size": null}}}, {"quantity": "the reaction energy, in eV", "methods_and_checks": [{"for": ["AlCl(CH₃)₂"], "about": "A model of a step in thermal atomic layer etching. Materials and reagents are varied systematically, so this pair needn't be a known or workable etch. A star marks what is bound to the surface. Each gas is the one written molecule, though some would condense or form dimers, as those of Al and Ga do strongly. Plane-wave PAW DFT on slabs in the DFT code, with no zero-point terms. A learned potential proposed the structures, r²SCAN+rVV10 converged them, and any other method is a single point on those. This sort missed our check against the temperatures at which chlorosilanes begin to exchange Cl for F on fluoride powders, which tests only an order. Over 14 cases, the path's highest point over the free reagent in r²SCAN+rVV10 put 16 of 22 like pairs (73%) in the measured order, where the mark was 75% and chance gives 50%. No other reagent or sort of surface was tested. Si(CH₃)₄, which doesn't react, lay above SiCl₄ on 5 of the 5 fluorides that have both values, where the mark was 5 of 6. No single step's measured barrier was found. RPBE has no dispersion term, so can put a state that dispersion binds, as it does a large adsorbed molecule, far too high. The methods' agreement is therefore also counted without it. A search with twice the effort and another seed led DFT to a highest saddle or a product over 0.1 eV lower in 8 of 28 repeated cases (by up to 1.19 eV), and to another sort of outcome in 3. On bare oxides alone, it found a lower one in 4 of 7. "}, {"for": ["AlCl₂(CH₃)", "AlCl₃"], "about": "A model of a step in thermal atomic layer etching. Materials and reagents are varied systematically, so this pair needn't be a known or workable etch. A star marks what is bound to the surface. Each gas is the one written molecule, though some would condense or form dimers, as those of Al and Ga do strongly. Plane-wave PAW DFT on slabs in the DFT code, with no zero-point terms. A learned potential proposed the structures, r²SCAN+rVV10 converged them, and any other method is a single point on those. This sort missed our check against the temperatures at which chlorosilanes begin to exchange Cl for F on fluoride powders, which tests only an order. Over 14 cases, the path's highest point over the free reagent in r²SCAN+rVV10 put 16 of 22 like pairs (73%) in the measured order, where the mark was 75% and chance gives 50%. No other reagent or sort of surface was tested. Si(CH₃)₄, which doesn't react, lay above SiCl₄ on 5 of the 5 fluorides that have both values, where the mark was 5 of 6. No single step's measured barrier was found. RPBE has no dispersion term, so can put a state that dispersion binds, as it does a large adsorbed molecule, far too high. The methods' agreement is therefore also counted without it. A value “on a cluster” is a hybrid's on the slab, corrected to the named method on a cluster that is cut from it, and so isn't independent of that hybrid's. A search with twice the effort and another seed led DFT to a highest saddle or a product over 0.1 eV lower in 8 of 28 repeated cases (by up to 1.19 eV), and to another sort of outcome in 3. On bare oxides alone, it found a lower one in 4 of 7. "}], "members": [{"member": "AlCl(CH₃)₂", "note": "F* + AlCl(CH₃)₂ → Cl* + AlF(CH₃)₂. Its own record lists a doubt.", "r²SCAN+rVV10": 0.32, "HSE06-D3(BJ)": 0.27, "rev-vdW-DF2": 0.24, "RPBE": 0.31, "ωB97M-V": 0.29}, {"member": "AlCl₂(CH₃)", "note": "F* + AlCl₂(CH₃) → Cl* + AlFCl(CH₃).", "r²SCAN+rVV10": 0.3, "CCSD(T) on a cluster": 0.29, "HSE06-D3(BJ)": 0.25, "rev-vdW-DF2": 0.22, "RPBE": 0.29, "ωB97M-V": 0.26}, {"member": "AlCl₃", "note": "F* + AlCl₃ → Cl* + AlFCl₂.", "r²SCAN+rVV10": 0.3, "CCSD(T) on a cluster": 0.3, "HSE06-D3(BJ)": 0.26, "rev-vdW-DF2": 0.24, "RPBE": 0.31, "ωB97M-V": 0.28}], "agreement": {"margin": 0.03, "all methods but RPBE and CCSD(T) on a cluster": {"on_each_member's_sign": {"agree": 3, "disagree": 0}, "on_each_pair's_order": {"agree": 0, "disagree": 0, "too_close_to_tell": 3}}, "all methods": {"on_each_member's_sign": {"agree": 3, "disagree": 0}, "on_each_pair's_order": {"agree": 0, "disagree": 0, "too_close_to_tell": 3}}, "HSE06-D3(BJ) against r²SCAN+rVV10": {"on_each_member's_sign": {"agree": 3, "disagree": 0}, "on_each_pair's_order": {"agree": 0, "disagree": 0, "too_close_to_tell": 3}, "mean_difference": -0.0467, "mean_absolute_difference_as_percent_of_the_mean_size": 15.2, "mean_absolute_difference_in_changes_between_members_as_percent_of_their_mean_size": null}, "rev-vdW-DF2 against r²SCAN+rVV10": {"on_each_member's_sign": {"agree": 3, "disagree": 0}, "on_each_pair's_order": {"agree": 0, "disagree": 0, "too_close_to_tell": 3}, "mean_difference": -0.0733, "mean_absolute_difference_as_percent_of_the_mean_size": 23.9, "mean_absolute_difference_in_changes_between_members_as_percent_of_their_mean_size": null}, "ωB97M-V against r²SCAN+rVV10": {"on_each_member's_sign": {"agree": 3, "disagree": 0}, "on_each_pair's_order": {"agree": 0, "disagree": 0, "too_close_to_tell": 3}, "mean_difference": -0.03, "mean_absolute_difference_as_percent_of_the_mean_size": 9.8, "mean_absolute_difference_in_changes_between_members_as_percent_of_their_mean_size": null}, "RPBE against r²SCAN+rVV10": {"on_each_member's_sign": {"agree": 3, "disagree": 0}, "on_each_pair's_order": {"agree": 0, "disagree": 0, "too_close_to_tell": 3}, "mean_difference": -0.00333, "mean_absolute_difference_as_percent_of_the_mean_size": 3.3, "mean_absolute_difference_in_changes_between_members_as_percent_of_their_mean_size": null}, "CCSD(T) on a cluster against r²SCAN+rVV10": {"on_each_member's_sign": {"agree": 2, "disagree": 0}, "on_each_pair's_order": {"agree": 0, "disagree": 0, "too_close_to_tell": 1}, "mean_difference": -0.005, "mean_absolute_difference_as_percent_of_the_mean_size": 1.7, "mean_absolute_difference_in_changes_between_members_as_percent_of_their_mean_size": null}}}]}